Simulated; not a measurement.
{"formula": "Ba3Au4Sb4", "space_group": "Immm", "property": "Bader charges", "method": {"name": "r²SCAN+rVV10, with Bader's analysis of the density", "program": "our DFT code", "known_error": "In our tests on over 100 crystals, our DFT code's and VASP's mean charges of an element differed by 0.01 e in the median, and by about 0.3 e at most, in perchlorates, where our DFT code's match a calculation with all the electrons."}, "notes": ["Sites are numbered by element in the order of the structure's list, and are given only where an element's atoms differ by 0.05 e or more.", "A Bader charge is not an oxidation state: in a salt it's usually smaller, and in an alloy it also counts how the atoms share the space.", "Our own script averages the atoms' charges, and gives any maximum of the density on a bond between two like atoms of a non-metal or metalloid to those atoms.", "Electrons between the atoms, as in an electride, count as an atom's unless the density has a maximum there.", "The values leave out spin–orbit coupling."], "structure": {"cell": {"a": 4.758, "b": 4.777, "c": 28.05}, "sites": [["Ba", "2a", 0, 0, 0], ["Ba", "4j", 0.5, 0, 0.146], ["Au", "4i", 0, 0, 0.4515], ["Au", "4j", 0.5, 0, 0.3055], ["Sb", "4i", 0, 0, 0.2498], ["Sb", "4j", 0.5, 0, 0.4024]], "relaxed_in": "r²SCAN+rVV10", "starting_structure": "a calculated one from the Alexandria database"}, "values": {"mean_charges_e": {"Ba": 1.36, "Au": -0.8, "Sb": -0.22}, "charges_of_unlike_sites_e": {"Sb1": 0.06, "Sb2": -0.49}, "mean_basin_volumes_Å3": {"Ba": 27.7, "Au": 28.8, "Sb": 30.1}}, "ground_state": {"method": "r²SCAN+rVV10", "program": "our DFT code", "energy_above_hull_meV_per_atom": 70, "magnetic_order": "none"}, "notes_on_the_results": {"notes": ["The remaining notes are on the crystal's structure and ground state.", "Another structure of this formula, one from Alexandria in space group C2/m, lies 27 meV per atom below the crystal."]}, "run_times": {"this_property": ["Our DFT code, r²SCAN+rVV10 single point with Bader charges (11 atoms, 288 k-points): 30 s on 16 vCPUs (Intel Xeon)."]}}